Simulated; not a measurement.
{"formula": "La3TaO7", "space_group": "Cmcm", "property": "electric field gradients and quadrupole couplings", "method": {"name": "r²SCAN", "program": "dft", "known_error": "In our tests on 74 crystals, 83 quadrupole couplings of various elements lay typically 10% from the measured ones, and within 25% four times in five, though small ones can be far off."}, "notes": ["The gradients are for atoms at rest. Vzz is the tensor's principal value of largest size. A coupling is the size of eQVzz/h, for the isotope's tabulated quadrupole moment Q (Stone, IAEA, INDC(NDS)-0833, 2021). A site's number counts its element's sites in the structure's order.", "Spin–orbit coupling is left out, which can move the gradients at and beside Ta. In our tests it moved some heavy elements' by next to nothing, and Bi's in Bi₂Se₃ by over half.", "The remaining notes are on the crystal's structure and ground state.", "In a wide-gap oxide of Ti, V, Nb, Ta, Mo or W, the gap in r²SCAN is typically 0 to 15% below the measured edge of absorption, by our tests."], "caution": "Some of these results are doubtful; see the notes after them.", "structure": {"cell": {"a": 11.198, "b": 7.58, "c": 7.778}, "sites": [["La", "4a", 0, 0, 0], ["La", "8g", 0.2269, 0.2982, 0.25], ["Ta", "4b", 0, 0.5, 0], ["O", "4c", 0, 0.4375, 0.25], ["O", "8g", 0.1301, 0.0246, 0.25], ["O", "16h", 0.1242, 0.315, 0.533]], "relaxed_in": "r²SCAN", "starting_structure": "a calculated one from the Materials Project"}, "values": {"sites": {"La1": {"Vzz_1e21_V_per_m2": -20.1, "asymmetry": 0.89, "Vzz_axis": "along c", "isotope": "139La", "quadrupole_coupling_size_MHz": 100, "highest_NQR_line_MHz": 19.6}, "La2": {"Vzz_1e21_V_per_m2": 19.7, "asymmetry": 0.8, "Vzz_axis": "at 63° to its shortest bond (to O)", "isotope": "139La", "quadrupole_coupling_size_MHz": 98.1, "highest_NQR_line_MHz": 19.6}, "Ta": {"Vzz_1e21_V_per_m2": 12.6, "asymmetry": 0.54, "isotope": "181Ta", "quadrupole_coupling_size_MHz": 967, "highest_NQR_line_MHz": 201}, "O1": {"Vzz_1e21_V_per_m2": -2.22, "asymmetry": 0.23, "isotope": "17O", "quadrupole_coupling_size_MHz": 1.37, "highest_NQR_line_MHz": 0.407}, "O2": {"Vzz_1e21_V_per_m2": -1.25, "asymmetry": 0.91, "isotope": "17O", "quadrupole_coupling_size_MHz": 0.771, "highest_NQR_line_MHz": 0.207}, "O3": {"Vzz_1e21_V_per_m2": 1.21, "asymmetry": 0.7, "isotope": "17O", "quadrupole_coupling_size_MHz": 0.751, "highest_NQR_line_MHz": 0.209}}}, "ground_state": {"method": "r²SCAN", "program": "dft", "energy_above_hull_meV_per_atom": 0, "magnetic_order": "none"}, "notes_on_the_results": {"notes": ["Where the asymmetry is near 1, Vzz's sign and axis say little.", "The remaining notes are on the crystal's structure and ground state.", "Learned potentials relaxed some other structures of this formula and put them higher, and DFT didn't calculate them, so one may still be lower."]}, "run_times": {"this_property": ["r²SCAN single point with electric field gradients (22 atoms, 128 k-points): 23 s on 4 vCPUs (AMD EPYC)."]}}